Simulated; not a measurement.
{"formula": "HgP2", "space_group": "Pna2_1", "property": "point defect", "of": {"defect": "As on P's site", "site": ["P", "4a", 0.0082, 0.7289, 0.1547]}, "method": {"name": "HSE06 supercell at one k-point, with the atoms held where r²SCAN left them after a search in PBEsol, and corrected for its size", "program": "VASP 6.6.1, with our DFT code for the band gap and the permittivities, and pydefect 0.10.1 for the correction", "known_error": "This sort of defect wasn't checked systematically, but donors' levels deeper than 0.1 eV were 0.3 eV from measured ones on average, and anion vacancies' 0.5 eV."}, "notes": ["An electron that might trap itself beside it wasn't sought. Only the nearest neighbours are listed, so longer bonds may be left out.", "The remaining notes are on the crystal's structure and ground state.", "The gap in r²SCAN is typically 20 to 30% too narrow, by our tests."], "structure": {"cell": {"a": 9.863, "b": 5.447, "c": 5.154}, "sites": [["Hg", "4a", 0.1582, 0.1092, 0], ["P", "4a", 0.0082, 0.7289, 0.1547], ["P", "4a", 0.1195, 0.437, 0.3492]], "relaxed_in": "r²SCAN", "starting_structure": "a calculated one from the Open Quantum Materials Database"}, "values": {"host_band_gap_eV": 1.92, "stable_charges": [0], "transition_levels": []}, "ground_state": {"method": "r²SCAN", "program": "our DFT code", "energy_above_hull_meV_per_atom": 0, "magnetic_order": "none"}, "notes_on_the_results": {"notes": ["Charges from +2 to −2 were calculated, in a supercell of 48 atoms whose images lie 10.9 Å apart. There, at one mean-value k-point, away from Γ, VASP relaxed 18 defect structures with PBEsol, and then, with r²SCAN, the best at each charge that the defect held. A relaxation stops, often at its first step in the second functional, once it is predicted to gain under 4 meV more in the first or 8 meV in the second, and that gain is counted. One that runs out of steps may have up to 50 meV left. The size correction (after Kumagai and Oba) uses a static permittivity of 14.2 to 16.3 by axis. Of two sites it is on the one that is lowest at a charge of 0, by 0.02 eV in PBEsol. Its other charges were started only there, and on another site its levels may differ.", "VASP then ran HSE06 on three of the defect's structures and on the perfect cell, with the atoms held. Those are the states that were stable in r²SCAN or might become so, and the hybrid hasn't tested any other charge. The valence-band top is the perfect cell's highest level, moved by r²SCAN's step from its k-point to the true top, and the gap of 1.9 eV is HSE06's by our DFT code. These values leave out spin–orbit coupling, which widens the ground state's gap by 0.02 eV.", "The defect is neutral at every Fermi level, with no level found in the gap. No positive state was found to be stable in the gap (though the crossing (+2/0) lies only 0.10 eV inside the valence band). No negative state was found to be stable in the gap (though the crossing (0/−2) lies only 0.01 eV inside the conduction band).", "Counting from the valence-band top, the study from r²SCAN's energies, in the same gap, has (0/−2) at 1.80 eV. Not all of that study's levels are settled.", "At a charge of 0, it has 2 P at 2.28 to 2.31 Å and 2 Hg at 2.66 to 2.74 Å, where P had 2 P at 2.18 to 2.21 Å and 2 Hg at 2.58 to 2.67 Å."]}, "run_times": {"this_property": ["Our DFT code, r²SCAN single point (12 atoms, 36 k-points): 10 s on 4 vCPUs (AMD EPYC).", "Our DFT code, HSE06 single point with band energies (12 atoms, 64 k-points, bands at 4 k-points): 1.9 min on 16 vCPUs (AMD EPYC).", "Our DFT code, r²SCAN single point with band energies (12 atoms, 64 k-points, bands at 4 k-points): 13 s on 4 vCPUs (AMD EPYC).", "Our DFT code, r²SCAN DFPT Γ-point phonons, permittivity and Born charges with their ground state (12 atoms, 72 k-points, 196-point k-mesh for the density and further k-points of its own for the field's response): 87 s on 16 vCPUs (AMD EPYC).", "pydefect, finite-size charge corrections, 18 runs: 2 to 4 s each on 4 vCPUs (AMD EPYC), summing to 51 s.", "Its runs, timed or not, include those on the perfect crystal, and the semilocal search for the defect's structures."]}}